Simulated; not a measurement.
{"formula": "Zr2ON2", "space_group": "P1", "property": "refractive index and optical absorption", "method": {"name": "r²SCAN by independent particles, moved to HSE06's gap, without excitons, local fields, phonons or spin–orbit coupling", "program": "dft", "known_error": "In our tests on 54 crystals with direct gaps over 1.2 eV, it missed the refractive index measured below the gap by 3% on average, while Abbe numbers were about a quarter too high, and absorption near the edge was often only half the measured."}, "notes": ["The onsets share the error of HSE06's gap. In our tests on 150 semiconductors to which it gave 1 to 4 eV, HSE06 missed the measured gap by 0.3 eV on average, and was up to about 1 eV too narrow in ionic ones.", "The remaining notes are on the crystal's structure and ground state.", "The gap in r²SCAN is typically 20 to 30% too narrow, by our tests."], "caution": "The crystal's structure or ground state is in some doubt; see the notes after the results.", "values": {"refractive_index_at_long_wavelengths": 2.57, "electronic_permittivity": 6.62, "refractive_index_at_589_nm": 2.7, "refractive_index_at_589_nm_by_polarisation": {"at 49° from a": 2.69, "at 25° from b": 2.7, "at 34° from c": 2.73}, "birefringence_at_long_wavelengths": 0.036, "birefringence_at_589_nm": 0.041, "abbe_number": 15, "onset_of_direct_absorption_at_1_per_μm_eV": 3.38, "onset_above_band_gap_eV": 0.6, "onset_of_direct_absorption_at_10_per_μm_eV": 3.84, "direct_absorption_at_589_nm_per_μm": 0, "efficiency_of_an_ideal_solar_cell_0.5_μm_thick_by_direct_absorption_percent": 2.5}, "structure": {"cell": {"a": 8.776, "b": 8.782, "c": 8.79, "alpha": 109.61, "beta": 109.26, "gamma": 109.42}, "sites": [["Zr", "1a", 0, 0, 0], ["Zr", "1a", 0.0065, 0.5077, 0.5011], ["Zr", "1a", 0.042, 0.7749, 0.3109], ["Zr", "1a", 0.217, 0.7411, 0.031], ["Zr", "1a", 0.246, 0.5297, 0.2721], ["Zr", "1a", 0.259, 0.0361, 0.786], ["Zr", "1a", 0.299, 0.3187, 0.5344], ["Zr", "1a", 0.4642, 0.2857, 0.2518], ["Zr", "1a", 0.5001, 0.5631, 0.0586], ["Zr", "1a", 0.5091, 0.062, 0.5622], ["Zr", "1a", 0.5448, 0.7927, 0.8242], ["Zr", "1a", 0.7183, 0.2472, 0.0305], ["Zr", "1a", 0.7448, 0.0232, 0.275], ["Zr", "1a", 0.7568, 0.5435, 0.7828], ["Zr", "1a", 0.8021, 0.8298, 0.5493], ["Zr", "1a", 0.9718, 0.2835, 0.7458], ["O", "1a", 0.0304, 0.2589, 0.5195], ["O", "1a", 0.2402, 0.0722, 0.5475], ["O", "1a", 0.27, 0.0008, 0.0225], ["O", "1a", 0.2826, 0.5744, 0.5557], ["O", "1a", 0.5312, 0.5694, 0.3301], ["O", "1a", 0.7269, 0.2736, 0.3002], ["O", "1a", 0.7717, 0.3066, 0.832], ["O", "1a", 0.7864, 0.795, 0.2717], ["N", "1a", 0.0192, 0.7626, 0.5542], ["N", "1a", 0.0335, 0.0809, 0.7979], ["N", "1a", 0.2182, 0.266, 0.2534], ["N", "1a", 0.2247, 0.4882, 0.0132], ["N", "1a", 0.2978, 0.8054, 0.3199], ["N", "1a", 0.4811, 0.987, 0.7656], ["N", "1a", 0.4855, 0.8133, 0.0509], ["N", "1a", 0.4977, 0.3049, 0.0177], ["N", "1a", 0.5123, 0.5201, 0.8142], ["N", "1a", 0.5297, 0.2907, 0.5098], ["N", "1a", 0.7168, 0.0269, 0.5132], ["N", "1a", 0.7407, 0.7589, 0.7341], ["N", "1a", 0.8002, 0.0463, 0.0597], ["N", "1a", 0.9807, 0.7741, 0.0558], ["N", "1a", 0.9827, 0.497, 0.2348], ["N", "1a", 0.9942, 0.5405, 0.7479]], "relaxed_in": "r²SCAN", "starting_structure": "a calculated one from the Materials Project"}, "ground_state": {"method": "r²SCAN", "program": "dft", "energy_above_hull_meV_per_atom": 6, "magnetic_order": "none"}, "notes_on_the_results": {"notes": ["Every transition is moved up by 0.70 eV, which makes the least direct gap 2.87 eV, as in HSE06. The band gap in HSE06 is 2.78 eV, and without phonons nothing is absorbed between the two.", "The transition across r²SCAN's least direct gap, at Γ, is weak: its Kane energy 2|p|²/m is 0.04 eV, as a mean over polarisations. The first transition at that point whose mean Kane energy is 1 eV or more lies 1.26 eV higher.", "Direct absorption that is under 1 per μm, but can still matter in a thick piece, begins at the least direct gap of 2.87 eV.", "Some polarisation reaches 1 per μm at 3.22 eV, and at 3.47 eV all of them do, a spread of 0.25 eV. The first polarisation lies at 49° from b and the last at 42° from c, 71° apart.", "Up to 10 eV, the mean ε₂, smoothed by 0.1 eV, has peaks of 8.1 at 4.8 eV and 7.9 at 6.7 eV.", "Sunlight (AM1.5G) offers 3.3 mA/cm² above the band gap of 2.78 eV, of which a film 500 nm thick on a mirror, with no reflection at its front, absorbs 1.1 by direct transitions. With only the radiative loss of a perfect absorber with that gap, a film's efficiency would be 2.5%.", "The remaining notes are on the crystal's structure and ground state.", "The crystal lies 6 meV per atom above another structure of this formula, one from the Materials Project in space group P1 too but with its atoms arranged differently."]}, "run_times": {"this_property": ["HSE06 single point with band energies (40 atoms, 3×3×3 k-mesh, bands at 9 k-points): 2.0 min on 32 vCPUs (Intel Xeon).", "r²SCAN single point with independent-particle optics (40 atoms, 48 k-points, 354 bands, k·p interpolation between the k-points): 2.4 min on 16 vCPUs (Intel Xeon).", "r²SCAN single point with independent-particle optics (40 atoms, 48 k-points, 1 k-point for the optics, 136 empty bands): 39 s on 16 vCPUs (AMD EPYC).", "Together these used 1.9 vCPU-hours."]}}